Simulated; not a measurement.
{"formula": "TlMgPuCl6", "space_group": "P-31c", "property": "relaxed structure and formation energy", "method": {"name": "r²SCAN+rVV10", "program": "dft", "known_error": "On compounds of Pa to Cm in our tests, with or without rVV10, it missed over 50 measured formation enthalpies by 0.07 to 0.08 eV per atom and 147 volumes by 2.2% on average."}, "notes": ["A learned potential took the relaxation's first steps, and DFT finished it. No distortion of lower symmetry was looked for, except any that an order of spins or orbitals brings, so the crystal may be unstable against one.", "The values with spin–orbit coupling rest on a further run, with no atom moved and the spins started along c. All the others leave it out. With Pa to Cm we haven't tested the coupling's effect on the formation energy against measurement, and it can differ much between functionals and between programs.", "The hull is built from a list of measured and predicted phases of these elements, in the same method. Most of those were relaxed by a learned potential and then loosely by DFT, which in a few left the potential's cell as it was.", "In our tests the cohesive energies of Th to Cm missed by up to 1 eV per atom.", "Without spin–orbit coupling, which lowers free atoms of Tl, Pb, Bi and Po, the cohesive energy is too high.", "The density takes Pu's mass number as 244.", "Our list of phases has no other structure of this formula, so none was compared.", "A partly filled 5f shell has several states in r²SCAN, and a calculation can end in one that is up to 0.1 eV per atom above the lowest, with another gap and another ranking of the magnetic orders.", "The moments on plutonium are the spins alone, without the orbital moment, which opposes the spin and is usually as large or larger. The real moments on plutonium, and their order, may be quite different, or they may vanish. With five 5f electrons plutonium's real moment is about 1 μB at most, and with six it is zero, so a larger spin here doesn't mean a larger real moment.", "Plutonium has no stable isotope, so this crystal is radioactive.", "With spin–orbit coupling a gap in r²SCAN+rVV10 is usually too narrow, so it needn't be nearer the real one than the gap without.", "r²SCAN+rVV10 can choose the wrong magnetic order, or give one to a crystal that really has none."], "caution": "Some of these results are doubtful; see the notes after them.", "structure": {"cell": {"a": 6.877, "c": 13.159}, "sites": [["Tl", "2b", 0, 0, 0], ["Mg", "2c", "1/3", "2/3", 0.25], ["Pu", "2d", "2/3", "1/3", 0.25], ["Cl", "12i", 0.0238, 0.3852, 0.1387]], "relaxed_in": "r²SCAN+rVV10", "before_relaxation": {"source": "a calculated one from the Alexandria database", "space_group": "P-31c", "cell": {"a": 6.935, "c": 13.886}, "sites": [["Tl", "2b", 0, 0, 0], ["Mg", "2c", "1/3", "2/3", 0.25], ["Pu", "2d", "2/3", "1/3", 0.25], ["Cl", "12i", 0.0214, 0.3819, 0.1449]]}}, "values": {"formation_energy_eV_per_atom": -2.085, "energy_above_hull_meV_per_atom": 63, "cohesive_energy_eV_per_atom": 3.83, "band_gap_eV": 1.09, "gap_is_direct": true, "least_direct_gap_eV": 1.09, "density_g_per_cm3": 4.22, "volume_Å3_per_atom": 29.94, "magnetic_order": "ferromagnetic", "kind_of_order_is_decided_in_this_method": false, "net_moment_μB_per_formula_unit": 5.0, "formation_energy_with_spin_orbit_eV_per_atom": -2.052, "band_gap_with_spin_orbit_eV": 0.94, "dimensions_of_bonding": 3, "is_polar": false, "nearest_neighbours_Å": {"Mg–Cl": 2.51, "Pu–Cl": 2.73, "Tl–Cl": 3.15}, "neighbours": {"Tl": "6 Cl at 3.15 Å [TlCl₆ octahedron]", "Mg": "6 Cl at 2.51 Å [MgCl₆ octahedron, angles 86 to 96°]", "Pu": "6 Cl at 2.73 Å [PuCl₆ octahedron, angles 77 to 96°]", "Cl": "1 Mg at 2.51 Å, 1 Pu at 2.73 Å and 1 Tl at 3.15 Å"}, "shortest_distances_of_other_pairs_Å": {"Mg–Pu": 3.97}, "lowest_mixture_of_other_formulas": [{"formula": "Tl2PuCl5", "space_group": "Pnma", "share_of_atoms": 0.444, "formation_energy_eV_per_atom": -1.904, "structure_is_from": "Alexandria"}, {"formula": "MgCl2", "space_group": "R-3m", "share_of_atoms": 0.333, "formation_energy_eV_per_atom": -2.229, "structure_is_from": "the Materials Project"}, {"formula": "PuCl3", "space_group": "P6_3/m", "share_of_atoms": 0.222, "formation_energy_eV_per_atom": -2.514, "structure_is_from": "the Materials Project"}], "energy_above_that_mixture_meV_per_atom": 63}, "notes_on_the_results": {"notes": ["The lowest orders that were compared lie within 1 meV per magnetic atom of each other, so in this method the crystal would order only below about 10 K, if at all, unless other pairs of spins couple more strongly.", "Through its 6 Cl, Tl shares corners with 6 Mg and 6 Pu. Through its 6 Cl, Mg shares edges with 3 Pu, and corners with 6 Tl. Through its 6 Cl, Pu shares edges with 3 Mg, and corners with 6 Tl.", "The formation energy is relative to hcp Tl, hcp Mg, distorted δ-Pu (not its usual form, antiferromagnetic in r²SCAN+rVV10, unlike the real metal) and Cl₂ molecules.", "The magnetic order is undecided, since the lowest states are too close to rank with confidence.", "A distortion to a lower symmetry strains the crystal by up to 0.2% and shifts atoms by up to 0.02 Å, which is averaged out in the structure that is given.", "The band gap is direct, at M. Both edges of the gap belong to the majority spin. The valence bands are as high at L, to within 0.01 eV. r²SCAN puts the filled 5f levels of plutonium too high and the empty ones too low, so the real gap may be much wider than r²SCAN's, as it was by 1.5 to 2 eV in our tests of three dioxides."]}, "run_times": {"relaxation_and_ground_state": ["The learned potential PET-OMat, first guess at the structure, which DFT may not use (18 atoms): 11 s on 4 vCPUs (Intel Xeon).", "r²SCAN+rVV10 single point, 2 runs (18 atoms, 32 k-points, spin-polarised): 1.7 min (light settings) and 3.6 min on 4 vCPUs (Intel Xeon).", "r²SCAN+rVV10 single point, 21 runs (spin-polarised): from 19 s (18 atoms, 32 k-points, light settings) to 3.0 min (36 atoms, 48 k-points, light settings) on 16 vCPUs, summing to 24 min.", "r²SCAN+rVV10 relaxation, 4 runs (spin-polarised): from 2.8 min (18 atoms, 196 k-points, 2 steps) to 16 min (36 atoms, 48 k-points, 2 steps) on 16 vCPUs (Intel Xeon), summing to 34 min.", "r²SCAN+rVV10 relaxation (36 atoms, 12 k-points, spin-polarised, 7 steps): 20 min on 32 vCPUs (Intel Xeon).", "r²SCAN+rVV10 relaxation, with its SCF unconverged (36 atoms, 12 k-points, spin-polarised): 6.8 min on 16 vCPUs (Intel Xeon).", "r²SCAN+rVV10 single point with band energies, 3 runs (18 atoms, spin-polarised): from 1.8 min (12 k-points, bands at 15 k-points) to 2.5 min (75 k-points, bands at 57 k-points) on 16 vCPUs (Intel Xeon), summing to 6.0 min.", "r²SCAN+rVV10+SOC single point with band energies, 2 runs (18 atoms, 12 k-points): 8.2 min (bands at 15 k-points) and 46 min (with a search for the band edges over many further k-points) on 16 vCPUs (Intel Xeon).", "Together these used 44 vCPU-hours."]}}